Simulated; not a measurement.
{"material": "amorphous SiO₂/largely crystalline HfO₂ with an oxide layer of 75% Tb and 25% Ca", "family": "dipole layers between amorphous silica and largely crystalline hafnia", "design": {"dopant": "Tb", "codopant": "Ca", "share": 25}, "added_cations_1e14_per_cm2": {"Ca": 1.81, "Tb": 5.44}, "method": "Learned potentials made this structure. NEP89 quenched the two films, and PET-MAD relaxed them, and then, with every mass set to 25 u, melted the middle of the stack at 5000 K, held it at 3200 K for 4.5 ps, cooled it to 1400 K in 9 ps and then to 100 K, and relaxed it. r²SCAN in our DFT code at 500 eV (PAW, Γ point, dipole correction) then relaxed it for up to 12 steps, towards 0.12 eV/Å. Atoms tagged 0 stayed where the potentials put them, and those tagged 2 moved as one body. The undoped stacks' and crystalline oxides' values were calculated beforehand in our DFT code, with the same PAW files. A threshold shift is the vacuum step of a blank, which is the same stack with a layer of HfO₂, less this stack's. The learned potential is poor for open 4f shells, so it melted Y in place of Tb, and only the DFT relaxation tells the two apart. There Tb is trivalent, with its 4f electrons held in the core, so their levels are left out of the gap.", "check_against_measurements": "This method missed its check: for six elements, differences between mean shifts were 0.32 V off, where 0.25 was allowed and predicting no change gives 0.44. That supports a large change's direction, and not its size. The other quantities are unchecked. No measured shift was compared for Ca. No measured shift was compared for Tb.", "limits": "There is no silicon channel, gate metal or fixed charge, and the layer was put at the interface by hand. The potentials have no explicit long-range electrostatics. PET-MAD's energies favour large dipoles more than r²SCAN's do, so it probably exaggerates differences between layers. The slab's free faces can set its gap. The melt's height is fixed by an assumed volume for each oxide, which the added thickness mostly repeats.", "note": "This is one small glass. Its step scatters from glass to glass by 0.6 to 1.2 V, depending on the layer, so only the mean of many is a prediction. A state's shares are as our DFT code divides it among the atoms, and another division would give other shares.", "caution": "Some of these results are doubtful; see the notes after them.", "zero_of_the_shifts": "The blank only adds HfO₂ to HfO₂, which should shift nothing, yet its vacuum step lies 0.26 ± 0.05 V from that of the stack with no layer, for an unknown cause. So the zero of these shifts is unsure by about that much, and those from the blank were mostly more negative than the measured ones.", "threshold_shift_of_all_cells_V": {"mean": -0.544, "standard_error": 0.074, "cells": 127, "mean_from_the_stack_with_no_layer": -0.282}, "r2SCAN": {"vacuum_step_hafnia_less_silica_eV": -2.303, "slab_gap_eV": 3.058, "highest_filled_state_shares": {"Si": 0.04, "O": 0.95, "Hf": 0.0, "Ca": 0.02, "Tb": 0.0}, "lowest_empty_state_shares": {"Si": 0.0, "O": 0.41, "Hf": 0.59, "Ca": 0.0, "Tb": 0.0}, "threshold_shift_V": 0.471, "largest_force_left_eV_per_angstrom": 0.071, "dopants": {"Ca": {"effective_coordination_number": 4.67, "oxygen_bond_angstrom": 2.33, "share_of_its_oxygens_on_Si": 0.6, "share_of_its_oxygens_on_Hf": 0.4}, "Tb": {"effective_coordination_number": 5.13, "oxygen_bond_angstrom": 2.251, "share_of_its_oxygens_on_Si": 0.43, "share_of_its_oxygens_on_Hf": 0.52}}, "Si_O_Si_bridges": 43, "oxygens_on_one_Si": 10, "O_O_bonds": 0}, "structure_from_the_learned_potentials": {"cell_angstrom": [10.5, 10.5, 29.0], "elements": "Si O O O O Si O Si O O O O O O O O Si O O O O Si Si O Si Si Si Si O O O O O O O O O Si O O O Si Si O O O Si O Si Si Si Si O O Si O O O O O O O Si Si O O Si Si O Si O O Hf O O O Hf O O Hf O Hf Hf Hf O O O Hf Hf Hf O O O O O O O O O O O Hf O Hf Hf O O O Hf Hf O Hf O Hf O O O O O Hf Hf O O O O O Hf O O O O Hf Hf O Hf O O O O O O O Hf Hf O Ca Tb O O O Tb Tb O O O Tb O O O Tb Ca O Tb", "tags": "1111100110011010000000000111011101111111110010011001101101101011000000012121111111212112121212121221222211211111112122222122211122122111222212221111111111111111111", "positions_angstrom": [[3.454, 9.985, 13.803], [6.746, 1.729, 12.763], [10.342, 6.662, 14.698], [0.946, 6.245, 12.33], [4.168, 0.002, 10.362], [8.188, 0.898, 6.729], [1.486, 5.811, 5.08], [2.792, 0.26, 11.123], [10.19, 4.117, 11.552], [5.612, 6.841, 7.076], [10.018, 4.666, 8.339], [7.938, 1.53, 10.48], [8.797, 3.926, 14.016], [2.063, 1.444, 7.7], [8.85, 9.495, 10.166], [3.98, 1.221, 5.751], [5.26, 0.381, 6.322], [0.76, 6.857, 7.395], [5.217, 0.581, 7.922], [10.128, 4.132, 5.833], [8.543, 2.496, 7.055], [6.962, 6.324, 7.875], [1.515, 7.2, 5.989], [6.756, 0.891, 5.917], [4.861, 9.972, 9.031], [0.99, 5.061, 11.228], [9.218, 0.564, 10.505], [6.502, 0.351, 13.534], [9.312, 0.175, 5.754], [2.858, 1.72, 11.821], [5.52, 2.729, 10.552], [2.331, 4.183, 11.397], [3.102, 7.544, 6.203], [9.811, 9.878, 14.621], [9.786, 0.426, 12.05], [2.609, 9.764, 12.43], [6.262, 9.386, 9.625], [1.802, 2.023, 15.095], [1.703, 0.033, 9.955], [10.196, 1.306, 9.4], [6.436, 5.638, 9.202], [9.305, 9.741, 13.089], [1.259, 4.335, 5.793], [4.125, 8.691, 8.337], [1.294, 5.716, 9.767], [7.865, 5.227, 7.009], [2.407, 1.551, 6.07], [8.797, 6.053, 12.582], [8.848, 4.425, 12.474], [0.943, 5.465, 8.216], [9.067, 4.085, 7.088], [7.733, 9.157, 9.018], [9.903, 8.343, 12.58], [0.387, 9.993, 7.619], [10.136, 6.847, 13.108], [2.67, 2.646, 16.349], [1.448, 0.438, 5.374], [0.269, 2.019, 15.492], [6.641, 0.69, 15.108], [7.754, 7.709, 8.308], [7.525, 3.911, 11.678], [8.077, 10.421, 8.074], [6.862, 2.417, 11.29], [2.973, 3.177, 12.483], [0.643, 8.482, 5.436], [5.111, 9.277, 5.997], [0.287, 9.986, 5.996], [4.492, 8.036, 6.881], [2.027, 2.975, 5.336], [0.948, 0.635, 8.62], [1.867, 4.512, 7.296], [2.042, 3.146, 13.893], [8.479, 9.665, 22.382], [0.809, 2.68, 19.953], [4.598, 9.658, 23.868], [6.061, 6.184, 19.989], [10.16, 0.924, 19.792], [8.069, 2.913, 16.525], [8.83, 0.932, 18.247], [2.349, 6.063, 18.36], [2.781, 0.745, 14.697], [4.911, 7.885, 19.782], [0.644, 0.904, 23.479], [2.18, 9.654, 18.655], [7.364, 0.916, 22.099], [8.799, 6.16, 20.263], [3.478, 9.671, 20.247], [5.896, 0.911, 23.492], [7.581, 6.122, 18.504], [3.236, 6.149, 22.388], [6.031, 2.648, 19.959], [1.789, 9.651, 23.906], [5.996, 9.65, 19.93], [4.598, 6.153, 23.869], [3.569, 4.354, 18.338], [1.791, 6.148, 23.906], [6.186, 7.858, 18.039], [7.044, 6.165, 23.92], [1.794, 2.65, 23.906], [0.835, 6.206, 19.829], [4.648, 4.409, 21.904], [0.646, 7.902, 23.483], [4.644, 0.906, 21.907], [0.646, 4.401, 23.482], [2.258, 2.65, 18.486], [6.273, 0.955, 18.051], [4.601, 2.661, 23.861], [5.362, 5.934, 15.107], [7.576, 2.735, 18.517], [10.182, 7.898, 19.823], [6.363, 4.447, 18.172], [4.921, 0.909, 19.781], [3.521, 6.179, 20.157], [10.248, 4.444, 19.821], [9.891, 0.916, 21.895], [3.488, 2.555, 20.179], [9.896, 7.91, 21.899], [4.649, 7.901, 21.91], [9.849, 9.665, 23.853], [5.895, 4.411, 23.494], [8.482, 6.165, 22.388], [0.887, 8.116, 17.956], [7.366, 7.913, 22.102], [7.044, 2.662, 23.914], [7.041, 9.662, 23.911], [8.761, 9.704, 20.203], [4.972, 4.426, 19.778], [0.799, 9.631, 20.103], [2.118, 0.901, 22.091], [9.85, 6.159, 23.861], [8.78, 2.623, 20.232], [8.48, 2.666, 22.383], [3.234, 9.652, 22.389], [8.071, 9.489, 16.597], [7.521, 9.649, 18.496], [8.773, 7.879, 18.411], [9.893, 4.413, 21.898], [2.122, 7.9, 22.098], [7.366, 4.418, 22.104], [2.118, 4.401, 22.093], [1.049, 4.38, 18.027], [9.852, 2.661, 23.855], [5.897, 7.908, 23.497], [3.234, 2.653, 22.384], [4.286, 3.919, 13.004], [5.332, 4.843, 10.79], [3.698, 4.524, 15.138], [8.193, 6.087, 16.491], [2.879, 6.162, 16.42], [8.899, 4.427, 18.4], [8.805, 0.935, 15.891], [4.863, 1.312, 16.265], [4.95, 10.419, 13.327], [3.64, 8.869, 14.922], [3.628, 0.788, 18.158], [4.619, 7.532, 16.255], [3.514, 7.997, 18.253], [5.275, 3.241, 15.746], [7.641, 9.765, 13.11], [9.564, 7.974, 16.25], [9.986, 4.306, 16.09], [1.103, 0.851, 18.233], [7.003, 4.5, 15.334]]}, "structure_after_r2SCAN": {"cell_angstrom": [10.5, 10.5, 29.0], "elements": "Si O O O O Si O Si O O O O O O O O Si O O O O Si Si O Si Si Si Si O O O O O O O O O Si O O O Si Si O O O Si O Si Si Si Si O O Si O O O O O O O Si Si O O Si Si O Si O O Hf O O O Hf O O Hf O Hf Hf Hf O O O Hf Hf Hf O O O O O O O O O O O Hf O Hf Hf O O O Hf Hf O Hf O Hf O O O O O Hf Hf O O O O O Hf O O O O Hf Hf O Hf O O O O O O O Hf Hf O Ca Tb O O O Tb Tb O O O Tb O O O Tb Ca O Tb", "tags": "1111100110011010000000000111011101111111110010011001101101101011000000012121111111212112121212121221222211211111112122222122211122122111222212221111111111111111111", "positions_angstrom": [[3.551, 10.056, 13.765], [6.8, 1.76, 12.702], [10.468, 6.654, 14.607], [1.062, 6.235, 12.274], [4.173, 0.01, 10.357], [8.188, 0.898, 6.729], [1.486, 5.811, 5.08], [2.798, 0.27, 11.111], [10.292, 4.11, 11.463], [5.612, 6.841, 7.076], [10.018, 4.666, 8.339], [7.952, 1.54, 10.43], [8.947, 3.91, 13.912], [2.063, 1.444, 7.7], [8.858, 9.503, 10.154], [3.98, 1.221, 5.751], [5.26, 0.381, 6.322], [0.76, 6.857, 7.395], [5.217, 0.581, 7.922], [10.128, 4.132, 5.833], [8.543, 2.496, 7.055], [6.962, 6.324, 7.875], [1.515, 7.2, 5.989], [6.756, 0.891, 5.917], [4.861, 9.972, 9.031], [1.086, 5.059, 11.166], [9.228, 0.579, 10.45], [6.609, 0.364, 13.446], [9.312, 0.175, 5.754], [2.882, 1.729, 11.812], [5.545, 2.752, 10.516], [2.436, 4.19, 11.295], [3.102, 7.544, 6.203], [9.965, 9.92, 14.507], [9.862, 0.46, 11.972], [2.665, 9.781, 12.432], [6.261, 9.382, 9.629], [1.96, 2.132, 15.023], [1.696, 0.036, 9.961], [10.203, 1.336, 9.364], [6.459, 5.646, 9.209], [9.418, 9.754, 12.992], [1.259, 4.335, 5.793], [4.125, 8.691, 8.337], [1.345, 5.754, 9.734], [7.865, 5.227, 7.009], [2.407, 1.551, 6.07], [8.913, 6.047, 12.5], [8.951, 4.418, 12.374], [0.943, 5.465, 8.216], [9.067, 4.085, 7.088], [7.732, 9.154, 9.011], [10.002, 8.342, 12.503], [0.387, 9.993, 7.619], [10.246, 6.844, 13.022], [2.851, 2.761, 16.252], [1.448, 0.438, 5.374], [0.442, 2.087, 15.452], [6.781, 0.706, 15.014], [7.754, 7.709, 8.308], [7.604, 3.927, 11.614], [8.077, 10.421, 8.074], [6.899, 2.456, 11.229], [3.063, 3.205, 12.405], [0.643, 8.482, 5.436], [5.111, 9.277, 5.997], [0.287, 9.986, 5.996], [4.492, 8.036, 6.881], [2.027, 2.975, 5.336], [0.948, 0.635, 8.62], [1.867, 4.512, 7.296], [2.139, 3.255, 13.819], [8.761, 9.773, 22.262], [1.057, 2.801, 19.85], [4.88, 9.766, 23.748], [6.317, 6.301, 19.893], [10.404, 1.041, 19.666], [8.251, 3.025, 16.419], [9.058, 1.041, 18.122], [2.595, 6.172, 18.264], [2.945, 0.878, 14.603], [5.164, 8.001, 19.668], [0.926, 1.012, 23.359], [2.425, 9.766, 18.549], [7.646, 1.024, 21.979], [9.063, 6.268, 20.143], [3.74, 9.784, 20.131], [6.178, 1.019, 23.373], [7.818, 6.24, 18.395], [3.518, 6.257, 22.268], [6.282, 2.762, 19.847], [2.071, 9.759, 23.786], [6.255, 9.764, 19.828], [4.88, 6.261, 23.75], [3.808, 4.459, 18.235], [2.073, 6.256, 23.787], [6.422, 7.966, 17.942], [7.326, 6.273, 23.8], [2.076, 2.758, 23.786], [1.089, 6.327, 19.722], [4.93, 4.516, 21.785], [0.929, 8.01, 23.364], [4.927, 1.014, 21.787], [0.928, 4.509, 23.362], [2.492, 2.766, 18.394], [6.492, 1.063, 17.934], [4.884, 2.768, 23.742], [5.532, 6.038, 14.942], [7.809, 2.846, 18.402], [10.439, 8.017, 19.698], [6.593, 4.571, 18.064], [5.17, 1.023, 19.658], [3.786, 6.287, 20.047], [10.489, 4.563, 19.693], [10.173, 1.024, 21.775], [3.745, 2.661, 20.07], [10.178, 8.018, 21.78], [4.931, 8.009, 21.79], [10.131, 9.773, 23.733], [6.177, 4.519, 23.375], [8.764, 6.272, 22.268], [1.122, 8.236, 17.851], [7.649, 8.021, 21.982], [7.326, 2.77, 23.795], [7.323, 9.77, 23.792], [9.029, 9.816, 20.086], [5.223, 4.543, 19.659], [1.062, 9.744, 20.001], [2.4, 1.009, 21.971], [10.132, 6.267, 23.741], [9.038, 2.737, 20.11], [8.762, 2.773, 22.264], [3.516, 9.76, 22.269], [8.26, 9.576, 16.494], [7.762, 9.761, 18.393], [9.016, 7.991, 18.301], [10.175, 4.521, 21.779], [2.404, 8.008, 21.978], [7.648, 4.526, 21.984], [2.4, 4.509, 21.973], [1.282, 4.498, 17.925], [10.134, 2.769, 23.735], [6.179, 8.016, 23.377], [3.516, 2.761, 22.264], [4.386, 3.946, 12.906], [5.288, 4.862, 10.727], [3.87, 4.618, 15.036], [8.381, 6.208, 16.389], [3.109, 6.282, 16.333], [9.138, 4.537, 18.273], [8.944, 1.032, 15.744], [5.022, 1.391, 16.137], [5.062, 10.399, 13.263], [3.715, 9.016, 14.961], [3.849, 0.904, 18.06], [4.852, 7.647, 16.138], [3.752, 8.102, 18.159], [5.469, 3.339, 15.66], [7.752, 9.78, 13.03], [9.807, 8.082, 16.132], [10.181, 4.394, 15.968], [1.338, 0.968, 18.139], [7.193, 4.622, 15.215]]}, "notes_on_the_results": {"known_limit": "Where our DFT code holds a lanthanide's 4f shell in the core, it uses pslibrary's PAW files with an added f projector. That projector was set by agreement with VASP, so a repeat in VASP isn't wholly independent. "}, "run_times": ["melt and quench of 2 cells with the learned potential PET-MAD, 64 runs (163 atoms): 2,043 to 5,479 s each on 4 vCPUs (AMD EPYC, Intel Xeon).", "r²SCAN relaxation in our DFT code, 127 runs (163 atoms): 131 to 1,026 s each on 16 vCPUs (AMD EPYC, Intel Xeon).", "HSE06 single point in our DFT code, 4 runs (163 atoms): 568 to 912 s each on 16 vCPUs (AMD EPYC, Intel Xeon)."]}